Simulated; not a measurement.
{"what": "Modifying a surface, as before an etch: added S, on bare Al(100)", "coverage": "16 S atoms in the cell, which is 12.6 per nm², or 1 for each (1×1) cell of the unreconstructed face", "series": "The coverage changes, through 1, 4, 8, 12, 16 and 24 in the cell.", "method": "Plane-wave PAW DFT in our DFT code, with a smooth cutoff centred on 570 eV, a Γ-centred 3×3 mesh, a dipole correction, and Gaussian smearing of 0.2 eV, extrapolated to zero. Slabs and gases were relaxed in r²SCAN+rVV10. RPBE and rev-vdW-DF2 are single points on the r²SCAN+rVV10 structures and lattice, and of those only rev-vdW-DF2 has dispersion. The cell keeps the untreated lattice, so a modified layer can be strained. Energies have no zero-point, thermal or spin–orbit terms, and none is a barrier. Each slab's energy had a search for lower electronic states, spin-polarised ones included. Each gas is the lowest of a few shapes, in each functional's own lowest spin, which needn't be the measured ground state.", "starting_surface": "Al₈₀, over 127.3 Å². The slab was cut from the bulk crystal, with 5 atomic layers. The lowest 2 are held at the bulk's places.", "search": "Basin hopping with short anneals, on the learned potentials PET-MAD-XS and PET-MAD-S (1.6), which have no spin, tried 33,950 structures, with the added atoms on the surface, in its bonds and beneath it. From the lowest, 200 more were tried on another learned potential. The lowest structures at a lower coverage (repeated at other sites) and with other added elements were also tried here, first on a learned potential. The surface's own atoms could move, but none was added or lost. A structure didn't count if a molecule had come off, if two like added atoms had bonded, if one lay among the held atoms, or if it stood over 6 Å above the starting top. DFT calculated 20 of them and relaxed 5, with PET-MAD-S choosing the optimiser's steps. DFT ranked them without spin, apart from the few that had a search for lower states. The lowest in this cell needn't be the real surface's form, nor one that it can reach.", "known_errors": "This kind's check against measurements passed for structures, and missed for energies and levels. In r²SCAN+rVV10, 25 bond lengths of adatoms on metals, Si and Ge were off by a mean 1.3% (0.03 Å), and the commonest site was right in all 30 layers, though for I on Ni(100) the lowest structure was a rebuilt one, and not the measured overlayer. It overbound H, O, Cl and I on metals by a mean 12% of the bond to the free atom (0.41 eV in 14 cases, against a mark of 8%), and by 28% in the four with a halogen. On those 14, rev-vdW-DF2 erred by 12% and RPBE by 5%. They take the lowest calculated coverage, which can be below the measured one. In r²SCAN+rVV10, eight changes of a work function, ionisation energy or electron affinity were off by a mean 38% (0.51 eV, against a mark of 25%), and 11 of 12 measured signs were right. The largest error was 87% (2.6 eV), for O on diamond, where the search found a rebuilt layer that the real surface needn't have. Against nine measured enthalpies of reactions among main-group gases, the bare electronic energies were off by a mean 2% (0.16 eV) in r²SCAN+rVV10, 8% in RPBE, 5% in rev-vdW-DF2 and 2% in HSE06. Against four of tungsten's fluorides, which also lack spin–orbit coupling, r²SCAN+rVV10 overbound by a mean 7% (0.9 eV). Removal energies haven't been checked against measurements, and aren't etch rates. They can jump by several eV between coverages, with how well the hole heals. Of about 1,600 whose remaining atoms another calculation also reached, a fifth were over 10% lower with the rest in its lowest known form. RPBE's removal energies can be far below the others'. In one test each on Si, TiN and HfO₂, relaxing the slabs in RPBE at its own volume raised them by 1, 5 and 19% (up to 0.65 eV), which closed under a fifth of that difference. A second search, twice as hard and from another seed, ended over 0.05 eV a cell above or below the first in 3 of 78 plain overlayers, and in 33 of 76 rebuilt layers. Those 33 differed by a median 3% of the mean reaction energy (0.04 eV), and four by over 10%. On the same structures and one k-point, VASP differed from our DFT code by a mean 0.7% in both 173 reaction energies (0.01 eV) and 100 removal energies (0.03 eV). Lower structures can still have been missed. A rebuilt layer's shift of levels depends on the structure that its search ended in, which all the methods share. In 76 such layers a second search moved it by a mean 22% (0.24 eV) in r²SCAN+rVV10, and by up to 2 eV, with a change of sign. It moved 78 plain overlayers' shifts by a mean 4%, and seven of those by 0.05 to 0.5 eV.", "lowest_structure_in_r²SCAN+rVV10": "Back bonds broken in the cell: 53. Added atoms that lie beneath a neighbour: 6. Atoms other than H, N, O, S and halogens that lie over 1.2 Å from the starting places that they best match: 9 Al (up to 4.0 Å; 6 lifted by over 1.5 Å, and at most 3.6). With so many moved, another matching of the atoms could give far fewer broken and new bonds. New bonds among the surface's own atoms: 2 Al–Al.", "reaction_energies_eV (negative is downhill)": [{"reaction": "1/2 S₂(g) → S(surface)", "mean_from_the_starting_surface": {"r²SCAN+rVV10": -2.67, "RPBE": -2.12, "rev-vdW-DF2": -2.58}, "methods_on_its_sign": "they agree", "mean_from_12_to_16_in_the_cell": {"r²SCAN+rVV10": -2.8, "RPBE": -2.3, "rev-vdW-DF2": -2.73}}, {"reaction": "S(g) → S(surface)", "mean_from_the_starting_surface": {"r²SCAN+rVV10": -5.09, "RPBE": -4.46, "rev-vdW-DF2": -5.04}, "methods_on_its_sign": "they agree"}, {"reaction": "H₂S(g) → S(surface) + H₂(g)", "mean_from_the_starting_surface": {"r²SCAN+rVV10": -1.85, "RPBE": -1.35, "rev-vdW-DF2": -1.81}, "methods_on_its_sign": "they agree"}], "taking_off_an_atom": {"about": "The energy to take one atom of the surface into the gas, alone or with ligands from within 5 Å. PET-MAD-S ranked up to 12 unlike atoms that have enough within that reach, mostly with only their own and the nearest others, and DFT relaxed what the easiest of those left behind. That had no further search, so each value is an upper bound on its reaction's energy in this cell. A lone atom was taken from a modified site. Bonds and moves are net changes, since a like atom can drop into the hole. Only these products were tried.", "from_this_surface": [{"leaves_as": "Al(g)", "its_unpaired_electrons_in_r²SCAN+rVV10": 1, "energy_eV": {"r²SCAN+rVV10": 3.94, "RPBE": 3.26, "rev-vdW-DF2": 3.51}, "methods_on_the_sign": "they agree", "bonds_cut": {"Al–Al": 4, "Al–S": 2}, "net_bonds_gained_by_the_rest": {"Al–S": 1}, "atoms_tried": 12, "largest_move_of_the_rest_Å": 1.08}], "from_the_starting_surface": [{"leaves_as": "Al(g)", "its_unpaired_electrons_in_r²SCAN+rVV10": 1, "energy_eV": {"r²SCAN+rVV10": 4.15, "RPBE": 3.53, "rev-vdW-DF2": 3.69}, "methods_on_the_sign": "they agree", "bonds_cut": {"Al–Al": 8}, "atoms_tried": 1, "largest_move_of_the_rest_Å": 0.09}]}, "the_modified_layer": {"about": "All in r²SCAN+rVV10, as means over each group. For the surface's own atoms, two numbers are the values before and after the modification. Bonds are judged by distance. A back bond joins two of the starting surface's atoms, other than H and terminal groups, and counts as broken once it's 25% longer or another atom has gone into it. ICOHP (more negative for a stronger covalent bond, and not a bond energy) and the bond order ICOBI come from our DFT code's own, still provisional projection, and compare only between bonds of the same elements. Bader's charges are left out where their basins are in doubt. Löwdin's depend on the projection, and show only trends.", "added_atoms": [{"atoms": "7 S, bonded to 3 Al", "height_over_those_Å": 1.07, "Bader_charge_e": -1.59, "Löwdin_charge_e": -0.28, "S–Al": {"length_Å": 2.325, "range_Å": [2.26, 2.39], "ICOHP_eV": -4.75, "ICOBI": 0.67}}, {"atoms": "3 S, bonded to 4 Al, with at least one of those over 0.6 Å above it", "height_over_those_Å": 0.12, "Bader_charge_e": -1.7, "Löwdin_charge_e": -0.25, "S–Al": {"length_Å": 2.407, "range_Å": [2.32, 2.5], "ICOHP_eV": -3.88, "ICOBI": 0.53}}, {"atoms": "3 S, bonded to 3 Al, with at least one of those over 0.6 Å above it", "height_over_those_Å": 0.12, "Bader_charge_e": -1.62, "Löwdin_charge_e": -0.32, "S–Al": {"length_Å": 2.306, "range_Å": [2.24, 2.35], "ICOHP_eV": -4.74, "ICOBI": 0.65}}, {"atoms": "3 S, bonded to 2 Al", "height_over_those_Å": 1.03, "Bader_charge_e": -1.52, "Löwdin_charge_e": -0.38, "S–Al": {"length_Å": 2.172, "ICOHP_eV": -6.42, "ICOBI": 0.96}}], "lowest_and_highest_added_atom_over_the_starting_top_Å": [1.15, 4.79], "mean_distance_to_the_nearest_like_added_atom_Å": {"S": 3.39}, "the_surface's_atoms": [{"atoms": "5 Al, bonded to 2 S of the added atoms", "rise_Å": 0.0, "Bader_charge_e": [0.0, 1.02], "change_of_Löwdin_charge_e": 0.24, "back_bonds_an_atom": {"before": 8.0, "kept": 5.0, "broken": 3.0, "new": {"Al": 0.2}}, "kept_back_bonds": {"to": "Al", "length_Å": [2.846, 2.931], "ICOHP_eV": [-1.88, -1.75], "ICOBI": [0.295, 0.262]}}, {"atoms": "5 Al, bonded to 3 S of the added atoms", "rise_Å": 0.25, "Bader_charge_e": [0.0, 1.45], "change_of_Löwdin_charge_e": 0.37, "back_bonds_an_atom": {"before": 8.0, "kept": 4.0, "broken": 4.0}, "kept_back_bonds": {"to": "Al", "length_Å": [2.849, 2.997], "ICOHP_eV": [-1.81, -1.65], "ICOBI": [0.285, 0.249]}}, {"atoms": "1 lifted Al, bonded to 3 S of the added atoms", "rise_Å": 1.51, "Bader_charge_e": [0.0, 1.18], "change_of_Löwdin_charge_e": 0.41, "back_bonds_an_atom": {"before": 8.0, "kept": 1.0, "broken": 7.0, "new": {"Al": 1.0}}, "kept_back_bonds": {"to": "Al", "length_Å": [2.82, 3.132], "ICOHP_eV": [-2.58, -0.5], "ICOBI": [0.39, 0.054]}}, {"atoms": "5 lifted Al, bonded to 4 S of the added atoms", "rise_Å": 3.22, "Bader_charge_e": [0.0, 2.35], "change_of_Löwdin_charge_e": 0.64, "back_bonds_an_atom": {"before": 8.0, "kept": 1.6, "broken": 6.4, "new": {"Al": 0.4}}, "kept_back_bonds": {"to": "Al", "length_Å": [2.82, 3.079], "ICOHP_eV": [-2.58, -0.66], "ICOBI": [0.39, 0.07]}}], "broken_back_bonds_in_the_cell": 53}, "levels_eV": {"work_function_before_and_after": {"r²SCAN+rVV10": [4.42, 5.2], "RPBE": [4.24, 5.01], "rev-vdW-DF2": [4.44, 5.26]}, "its_change": {"r²SCAN+rVV10": 0.78, "RPBE": 0.77, "rev-vdW-DF2": 0.82}}, "other_structures": {"others_that_r²SCAN+rVV10_relaxed_to_within_0.01_to_0.2_eV_a_cell": 0}, "structure": {"about": "Relaxed in r²SCAN+rVV10, in Cartesian Å, and without its 48 deepest atoms.", "cell": [[11.281, 0.0, 0.0], [0.0, 11.281, 0.0], [0.0, 0.0, 27.0]], "added": ["S 9.84 1.53 14.85", "S 2.29 1.87 14.46", "S 3.94 9.74 14.45", "S 7.70 9.49 14.16", "S 6.40 1.38 13.77", "S 0.65 10.58 12.65", "S 6.34 6.43 11.95", "S 8.33 3.70 11.66", "S 9.53 8.38 11.50", "S 0.41 2.45 11.44", "S 3.51 4.26 11.44", "S 8.75 0.51 11.32", "S 3.18 7.97 11.31", "S 0.34 5.84 11.30", "S 6.05 10.02 11.29", "S 3.37 0.46 11.21"], "others": ["Al 8.46 0.37 13.66", "Al 0.34 1.40 13.61", "Al 5.73 10.50 13.54", "Al 2.72 11.25 13.47", "Al 7.38 8.43 12.11", "Al 6.77 1.96 11.56", "Al 1.11 0.36 10.60", "Al 4.46 6.21 10.49", "Al 4.52 2.43 10.36", "Al 9.68 2.41 10.29", "Al 7.41 5.26 10.27", "Al 1.54 4.21 10.14", "Al 4.14 9.69 10.00", "Al 9.95 6.74 9.92", "Al 1.56 7.19 9.87", "Al 9.62 10.00 9.86", "Al 11.27 0.03 8.18", "Al 5.66 5.60 8.13", "Al 11.26 8.45 8.05", "Al 2.84 2.80 8.03", "Al 2.78 11.26 8.02", "Al 0.02 2.87 8.01", "Al 2.84 5.68 8.00", "Al 5.62 8.42 7.99", "Al 5.66 2.77 7.96", "Al 5.59 11.25 7.95", "Al 8.51 5.66 7.94", "Al 8.45 2.81 7.93", "Al 8.41 8.48 7.93", "Al 8.36 0.02 7.90", "Al 2.80 8.53 7.85", "Al 0.03 5.61 7.83"]}, "run_times": ["r²SCAN+rVV10 relaxation of the starting surface in our DFT code, with other functionals' single points (80 atoms): 483 s on 16 vCPUs (AMD EPYC).", "r²SCAN+rVV10 relaxations of a gas in our DFT code, with other functionals' single points, 5 runs (1 to 3 atoms): 29 to 1,029 s each on 8 vCPUs (AMD EPYC).", "relaxations with the treatment undone, on the learned potential PET-MAD-S (1.6): 27 s on 32 vCPUs (AMD EPYC 9755).", "r²SCAN+rVV10 relaxations of the surfaces that products leave behind, in our DFT code, with other functionals' single points, 2 runs (79 to 95 atoms): 417 to 446 s each on 32 vCPUs (AMD EPYC, Intel Xeon).", "basin hopping on the learned potentials PET-MAD-XS and PET-MAD-S (1.6), 2 runs (96 atoms): 2,446 to 2,721 s each on 16 vCPUs (AMD EPYC).", "random changes to structures, with no calculation: 7 s on 4 vCPUs (Intel Xeon).", "relaxations with a learned potential, and not DFT, 3 runs (96 atoms): 2 to 21 s each on one shared H100.", "r²SCAN+rVV10 relaxations of a coverage's candidates in our DFT code, with other functionals' single points (96 atoms): 2,673 s on 32 vCPUs (AMD EPYC 9755)."]}